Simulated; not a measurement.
{"formula": "LiNbO3", "space_group": "R3c", "property": "relaxed structure and ground state", "method": {"name": "AM05", "program": "VASP 6.6.1", "in_general": "The crystal is relaxed with density functional theory in VASP, a plane-wave PAW code, using AM05, a GGA functional, with spin. DFT starts from a learned potential's guess (PET-MAD or PET-OMat) where that lies near the starting structure, and from the starting structure too where the guess goes far. A few collinear magnetic orders are tried wherever a moment survives, and the relaxation keeps the starting symmetry unless such an order lowers it. All this is at 0 K, for perfectly ordered crystals, without zero-point energy, spin–orbit coupling, a Hubbard U or long-range dispersion forces. VASP gives the energies, forces and stresses, and our own optimiser moves the atoms and the cell, with the stress corrected for the finite cutoff."}, "values": {"volume_Å3_per_atom": 10.63, "density_g_per_cm3": 4.62, "band_gap_eV": 3.53, "least_direct_gap_eV": 3.57, "magnetic_order": "none"}, "structure": {"cell": {"a": 5.152, "c": 13.869}, "sites": [["Li", "6a", 0, 0, 0], ["Nb", "6a", 0, 0, 0.218], ["O", "18b", 0.0485, 0.3431, 0.2816]], "relaxed_in": "AM05", "starting_structure": "a measured one from the Crystallography Open Database", "before_relaxation": {"space_group": "R3c", "cell": {"a": 5.151, "c": 13.865}, "sites": [["Li", "6a", 0, 0, 0], ["Nb", "6a", 0, 0, 0.2171], ["O", "18b", 0.0478, 0.3428, 0.2812]]}}, "measured": ["Measured at 300 K: a = 5.151 Å and c = 13.865 Å (Boysen and Altorfer, Acta Crystallographica B, 1994; COD 2101175). The relaxed volume is 0.1% larger. In the measured cell, the relaxed fractional coordinates put every atom within 0.01 Å of its measured place."], "notes_on_the_results": {"notes": ["Relaxed LiNbO₃: space group R3c, 10 atoms in the primitive cell, 10.63 Å³ per atom, 4.62 g/cm³", "Neighbours: Li has 6 O (3 at 2.07 and 3 at 2.24 Å) [LiO₆ octahedron, angles 75 to 109°]. Nb has 6 O (3 at 1.88 and 3 at 2.13 Å) [NbO₆ octahedron, uneven bonds, angles 80 to 100°]. O has 2 Nb at 1.88 and 2.13 Å and 2 Li at 2.07 and 2.24 Å. The shortest Li–Nb distance is 3.02 Å, Li–Li 3.77 Å and Nb–Nb 3.77 Å.", "Elemental O couldn't be calculated in AM05, so there is no formation energy.", "Magnetism: no moments survive from a start with parallel spins.", "Band gap (AM05): 3.53 eV, indirect, from a point near k = (0, 0, 0.39) to a point near k = (0, 0.12, 0.14). At their nearest, the two edges' k-points lie 0.21 Å⁻¹ apart. The least direct gap is 3.57 eV, at Γ. Here k is in the reciprocal axes of the conventional cell."]}, "run_times": {"this_calculation": ["VASP, AM05 single point, 2 runs (10 atoms): 42 s (6×6×6 k-mesh) and 47 s (4×4×4 k-mesh, spin-polarised, light settings) on 16 vCPUs (AMD EPYC).", "The learned potential PET-OMat, finite-difference Hessian to precondition DFT's relaxation (10 atoms): 12 s on 4 vCPUs (Intel Xeon).", "VASP, AM05 relaxation (10 atoms, 4×4×4 k-mesh, 3 steps): 93 s on 16 vCPUs (Intel Xeon).", "VASP, AM05 single point with band energies (10 atoms, 108 k-points, bands at 95 k-points): 63 s on 16 vCPUs (AMD EPYC).", "Together these used 66 vCPU-minutes."]}}